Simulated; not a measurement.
{"formula": "CaF", "space_group": "P4/nmm", "property": "optical response and colour of a metal", "method": {"name": "r²SCAN+rVV10", "program": "dft", "known_error": "In our tests on 21 metals, its reflectance near 633 nm missed the measured one by 4 percentage points in the median, but by 19 to 28 in copper, TiN and AuAl₂, and in an earlier test by 38 in VN."}, "notes": ["The spectrum is that of independent particles, without local fields or spin–orbit coupling. The free electrons' damping isn't calculated, but taken as 0.1 eV. The transitions between bands are smeared by 0.1 eV, and their lifetimes, which would smooth peaks and dips, are left out.", "Local fields would change ε most for light polarised perpendicular to its layers.", "The lowest plasmon is taken as the first energy at which ε₁ rises through zero with an ε₂ under 2, or under 5 if that zero is sharp. The strongest peak of energy loss can lie far higher."], "structure": {"origin_choice": 2, "cell": {"a": 3.872, "c": 5.697}, "sites": [["Ca", "2c", 0.25, 0.25, 0.2256], ["F", "2a", 0.75, 0.25, 0]], "relaxed_in": "r²SCAN+rVV10", "starting_structure": "a calculated one from the Alexandria database"}, "values": {"unscreened_plasma_energy_of_free_electrons_eV": 3.58, "least_unscreened_plasma_energy_over_polarisations_eV": 0.59, "polarisation_of_plasmon_and_onset": "across c", "lowest_plasmon_eV": 2.76, "interband_onset_eV": 4.51, "width_of_clear_window_above_plasmon_eV": 1.75, "reflectance_percent": {"450 nm": 24, "550 nm": 54, "633 nm": 62, "650 nm": 63}, "permittivity_at_633_nm": {"ε1": -0.03, "ε2": 0.62}, "interband_ε2": {"0.5 eV": 0.11, "0.75 eV": 0.18, "1 eV": 0.24, "1.25 eV": 0.27, "1.5 eV": 0.3, "2 eV": 0.47, "3 eV": 1.8, "5 eV": 1.4}, "plasmonic_quality_−ε1/ε2_at_633_nm": 0.04, "colour_CIELAB": {"L*": 78, "a*": -2, "b*": 34, "C*": 34}, "sunlight_absorbed_by_an_opaque_piece_percent": 44, "daylight_through_a_10_nm_film_percent": 83, "width_of_hyperbolic_range_eV": 2.21, "absorption_of_a_small_sphere_in_water_um2_per_um3": {"400 to 700 nm": 32, "700 to 1350 nm": 30}, "mean_interband_ε2_from_800_to_2500_nm": 0.23}, "ground_state": {"method": "r²SCAN+rVV10", "program": "dft", "energy_above_hull_meV_per_atom": 45, "magnetic_order": "none"}, "notes_on_the_results": {"notes": ["A reflectance is a flat surface's at normal incidence, and the colour is that of its mirror reflection in daylight. They and ε are means over polarisations. The film is free-standing, and the sunlight is AM1.5G. The sphere is far smaller than the wavelength, and a value for a range is a mean over photon energy.", "The crystal is so anisotropic that the film is calculated from the whole tensor of ε, and not from its mean. The film's value is the daylight that passes through flat grains which are much wider than the wavelength, averaged over all their orientations, for unpolarised light that falls face on. A single crystal 10 nm thick would pass 69 to 94%, depending on its orientation. A film whose grains are far smaller than its thickness would pass 81%, by Bruggeman's effective medium. We haven't tested either model of the grains against a measured film, and grains of a size between them can give a value outside both.", "The free electrons' plasma energy is 3.58 eV (4.4 across c and 0.6 along c). The plasmon is given for light polarised across c, where the crystal conducts best. With the transitions between bands, the lowest plasmon lies at 2.76 eV, where that polarisation's ε₁ rises through zero and ε₂, with the free electrons' part, is 0.47. By axis, the lowest plasmons are: 2.76 eV across c and 0.26 eV along c.", "Up to 8 eV, the mean ε₂ of the transitions between bands has local peaks of 3.1 at 2.8 eV, 1.7 at 4.6 eV and 2.3 at 5.6 eV. For light polarised across c, the ε₂ of the transitions between bands first reaches 1 at 4.51 eV. It stays under 1 from the plasmon up to 4.51 eV, which is a clear window of 1.75 eV.", "At 633 nm, by axis, ε is −2.4 + 0.41i across c and 4.7 + 1.0i along c. Depending on the polarisation, it reflects 86% across c and 14% along c, a contrast of 71 points by the unrounded values.", "Between 0.5 and 5 eV, a small sphere of it in water absorbs with its most prominent peak at 1.77 eV, where its cross-section for each volume is 286 μm² per μm³ and ε is −3.5 + 0.44i for the polarisation that absorbs most. The sphere's plasmon needs ε₁ near −3.5 and a small ε₂.", "From 0.31 eV to 2.52 eV the crystal is hyperbolic: ε₁ is negative for one polarisation and positive for another, and in both larger in size than ε₂. The loss matters least at 0.72 eV, where ε is −34 + 5.0i across c and 4.0 + 0.59i along c. Its lower end is set by the positive ε₁, and just beyond it ε is 1.1 + 1.4i along c. Its upper end is set by the negative ε₁, and just beyond it ε is −0.42 + 0.44i across c."]}, "run_times": {"this_property": ["r²SCAN+rVV10 single point with independent-particle optics (4 atoms, 640 k-points, 320-point k-mesh for the optics, 53 bands, k·p interpolation between the k-points): 17 s on 4 vCPUs (AMD EPYC)."]}}